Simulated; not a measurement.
{"formula": "MgFeRh2C", "space_group": "P4/mmm", "property": "altermagnetism and spin splitting", "method": {"name": "r²SCAN", "program": "dft", "known_error": "Its classing of a given order agreed with a second analysis for all 137 antiferromagnets in our tests, so it is as sure as the calculated order and structure."}, "notes": ["The remaining notes are on the crystal's structure and ground state.", "r²SCAN puts the magnetic metals Cr, Fe and Co too low in energy beside many of their compounds, so one that has been made can seem unstable, most of all where that element is among its competing phases.", "r²SCAN can give a metal moments that are too large, or that the real one lacks, and can choose the wrong order."], "structure": {"cell": {"a": 4.067, "c": 3.847}, "sites": [["Mg", "1a", 0, 0, 0], ["Fe", "1c", 0.5, 0.5, 0], ["Rh", "2e", 0, 0.5, 0.5], ["C", "1d", 0.5, 0.5, 0.5]], "relaxed_in": "r²SCAN", "starting_structure": "a calculated one from the Alexandria database"}, "values": {"is_altermagnet": false, "largest_spin_moment_within_a_sphere_μB": 2.43}, "ground_state": {"method": "r²SCAN", "program": "dft", "energy_above_hull_meV_per_atom": 147, "magnetic_order": "antiferromagnetic"}, "notes_on_the_results": {"notes": ["In the calculated order, spins are parallel out to 3.85 Å, and opposed in all of the Fe–Fe pairs at 4.07 Å and in all at 5.60 Å. The real crystal's pattern can be another.", "It isn't an altermagnet, since a translation takes one spin's atoms to the other's, which makes the two spins' bands the same at every k-point. None of the orders that were searched is one."]}}